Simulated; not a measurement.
{"property": "migration barrier of a dopant or an impurity", "host": "GaAs", "host_structure": "zinc-blende", "guest": "B", "defect": "interstitial B", "charge": -1, "unpaired_electrons": 0, "choice_of_charge": "A rough first look in r²SCAN tried the charges +3, +1 and −1. This one was taken as the lowest of those over part of the gap. It needn't be the stable one at a given Fermi level.", "definition": "The highest point of the lowest path that was found on which the guest can travel without end in at least one direction, counted from the defect's lowest form (a form is a relaxed local minimum), at a fixed charge and spin. As for diffusion in equilibrium, the path needn't pass through that form, though a guest that starts there has to get out of it first. The guest may take a host atom's site while that atom stays beside it (within 3.3 Å for the lowest form, unless the path has a lower one, and about 4.7 Å on the way, or 0.3 Å more in the larger cell). It leaves out the energy to form the defect, and any trapping at others.", "method": "Plane-wave PAW DFT in our DFT code, on the host's r²SCAN lattice, with the supercell fixed and all atoms free. Forms were relaxed from many starts and joined by climbing-image elastic bands, in r²SCAN at 420 eV, in 64 sites with 2×2×2 k-points. The search then went on from its low forms and hops in 216 sites with one mean-value k-point. In all it took 115 relaxations and 102 bands in r²SCAN. r²SCAN's barrier is from single points on the deciding structures, at 520 eV with 2×2×2 k-points. HSE06's adds to each of those the change from r²SCAN to HSE06 in the 64-site cell, where both relaxed the forms and the bands. HSE06 had no search of its own. The barrier has no spin polarisation. Single points at 420 eV, with the searches' k-points, then tested the lowest form and the highest saddle against r²SCAN's triplet and, if that lay under 2.5 eV above, against a start with opposite spins. Warnings about magnetism can come from those. A charged cell has a uniform background, and no correction, which would nearly cancel in a barrier. There is no zero-point, thermal, spin–orbit or added dispersion term.", "known_errors": "Against measured barriers of interstitials, r²SCAN missed 13 in covalent semiconductors, mostly silicon, by 0.11 eV on average (at worst 0.75 too low); 5 of H, Li and He in TiO₂, SnO₂ and In₂O₃ by 0.42 eV on average (at worst 1.15 too low); and 10 loosely measured ones, most in nitrides, by 0.43 eV on average (at worst 1.15 too low). HSE06 did about as well. None was of a halogen or in HfO₂, ZrO₂ or Al₂O₃, and a measured barrier can include trapping or be along a harder direction. The search can miss a lower form or path. A second one, with other random starts and twice the effort, moved 3 of 97 barriers by over 0.1 eV. VASP, on the same structures, came within 0.02 eV of 18 r²SCAN barriers of closed-shell defects in hosts with a gap, on average, and 0.11 at worst.", "migration_barrier_eV": {"r2SCAN": 0.9, "HSE06": 0.97}, "r2SCAN_barrier_is_for_travel": "in all three dimensions", "directions": {"about": "These are r²SCAN's as relaxed, and those by extent count from form A. Directions and planes are in the conventional cell, and stand for their equivalents, which together may span more dimensions than one path does. All but the lowest had a lighter search, and so are upper bounds.", "r2SCAN_barriers_by_extent_of_travel_eV": {"in all three dimensions": 0.9}}, "path": {"about": "Structures and energies here are r²SCAN's as relaxed, before the final single points, and energies count from form A. A letter stands for all of a form's copies by symmetry, and a hop may be taken either way. Up to five of the lowest forms are listed, with those on the path. Other atoms than those named may lie well off their sites.", "forms": {"A": {"r2SCAN_energy_eV": 0.0, "is": "B between the sites. Nearest to the guest are 2 Ga at 1.99 to 2.14 Å and 2 As at 2.06 to 2.07 Å."}, "B": {"r2SCAN_energy_eV": 0.02, "is": "B 0.8 Å from a site of As, with a displaced As atom 1.9 Å from it. Nearest to the guest are 1 As at 1.94 Å and 2 Ga at 2.02 to 2.03 Å."}, "C": {"r2SCAN_energy_eV": 0.45, "is": "B 0.3 Å from a site of As, with a displaced As atom 2.1 Å from it. Nearest to the guest are 3 Ga at 2.05 to 2.12 Å and 1 As at 2.08 Å."}, "D": {"r2SCAN_energy_eV": 0.53, "is": "B between the sites. Nearest to the guest are 1 As at 1.97 Å and 2 Ga at 1.97 to 2.14 Å."}, "E": {"r2SCAN_energy_eV": 0.53, "is": "B on a site of As, with a displaced As atom 2.2 Å from it. Nearest to the guest are 4 Ga at 2.10 to 2.38 Å and 1 As at 2.16 Å."}}, "hops": [{"hop": 1, "between": ["A", "D"], "largest_moves": "B by 0.8 Å", "r2SCAN_energies_along_it_eV": [0.0, 0.08, 0.38, 0.51, 0.53]}, {"hop": 2, "between": ["D", "B"], "largest_moves": "Ga by 1.3 Å and B by 0.9 Å", "r2SCAN_energies_along_it_eV": [0.53, 0.67, 0.9, 0.34, 0.02], "is_the_highest": true}, {"hop": 3, "between": ["B", "B"], "largest_moves": "B by 1.3 Å", "r2SCAN_energies_along_it_eV": [-0.01, 0.15, 0.53, 0.13, -0.01]}, {"hop": 4, "between": ["B", "B"], "largest_moves": "As by 1.5 Å", "r2SCAN_energies_along_it_eV": [0.02, 0.17, 0.48, 0.19, 0.02]}], "a_sequence_of_hops_that_repeats": [1, 2, 3, 4, 2, 1], "at_the_highest_saddle": "Nearest to the guest are 1 Ga at 2.01 Å, 1 As at 2.03 Å and 1 Ga at 2.22 Å.", "in_HSE06": "Its value is from another path than this one, which comes close in r²SCAN."}, "r2SCAN_as_relaxed_by_sites_in_the_supercell_eV": {"64": 0.86, "216": 0.9, "64, for the larger cell's form and saddle": 0.87}, "structures": {"about": "The cells are the host's r²SCAN ones. The atoms are those within 4.5 Å of the guest, in Å from it, as r²SCAN relaxed them. The saddle needn't lie beside the lowest form.", "space_group": "F-43m (216)", "conventional_cell_ang": [[5.667, 0.0, 0.0], [0.0, 5.667, 0.0], [0.0, 0.0, 5.667]], "supercell_ang": [[0.0, 0.0, 17.001], [17.001, 0.0, 0.0], [0.0, 17.001, 0.0]], "lowest_form": ["B 0.00 0.00 0.00", "Ga -0.41 -1.89 -0.44", "As -1.73 0.64 0.91", "As 0.93 0.61 -1.75", "Ga 1.49 -0.48 1.47", "Ga -0.49 1.98 2.51", "Ga 2.53 1.96 -0.50", "As 1.13 -2.91 1.08", "As 1.00 3.25 0.97", "Ga -3.29 1.86 -0.49", "Ga -0.47 1.85 -3.31", "As 0.92 0.39 3.72", "As 3.75 0.38 0.91", "As -1.97 -2.72 -2.01", "Ga -3.12 -1.00 2.24", "Ga 2.27 -1.02 -3.14", "As -1.87 3.27 -1.90"], "highest_saddle": ["B 0.00 0.00 0.00", "Ga 0.18 1.25 1.56", "As -1.87 -0.66 -0.44", "Ga 0.20 -1.64 -1.49", "Ga 2.25 0.82 -1.06", "As 1.44 2.79 0.10", "As 1.53 -0.24 2.96", "As 1.45 -0.30 -3.06", "As 1.46 -3.11 0.03", "Ga -2.95 1.22 -1.52", "Ga 2.86 -1.70 1.50", "Ga -2.94 -1.68 1.46", "As -1.39 2.58 -2.83", "As -1.42 2.57 2.85", "As 4.17 -0.28 0.03", "Ga 0.00 4.04 -1.40", "As -1.41 -3.05 2.82", "As -1.35 -3.11 -2.85", "Ga -0.02 1.18 -4.32"]}, "warnings_in_any_run_including_those_set_aside": {"cutoff_below_recommended": "The cutoff of 420 eV is below the recommended 500 eV.", "neb_end_point": "The last end point has a residual force of 0.083 eV/Å, so the barrier from this end point is underestimated.", "barrier_in_doubt": "The path is highest at an end point, so it has no barrier, to the accuracy of force_tolerance.", "lost_moment": "An atom or the cell lost its initial magnetic moment."}, "run_times": ["a first look at one charge, with several r²SCAN relaxations side by side, in our DFT code (65 atoms): 1,153 s on 16 vCPUs (AMD EPYC).", "a stretch of the search, which is many r²SCAN relaxations and elastic bands, in our DFT code, 7 runs (65 atoms): 586 to 6,277 s each on 16 vCPUs (AMD EPYC).", "r²SCAN single point, in our DFT code, 2 runs (65 atoms): 65 to 69 s each on 16 vCPUs (AMD EPYC).", "a stretch of the search, which is many r²SCAN relaxations and elastic bands, in our DFT code, 4 runs (217 atoms): 3,156 to 6,676 s each on 32 vCPUs (AMD EPYC).", "r²SCAN single point, at the higher cutoff and on the finer mesh, in our DFT code, 6 runs (217 atoms): 619 to 907 s each on 16 vCPUs (AMD EPYC).", "relaxations in r²SCAN and then in HSE06, in our DFT code, 2 runs (65 atoms): 420 to 473 s each on 16 vCPUs (AMD EPYC).", "elastic bands in r²SCAN and then in HSE06, with their ends' relaxations, in our DFT code, 4 runs (65 atoms): 1,348 to 1,961 s each on 16 vCPUs (AMD EPYC).", "HSE06 single point, in our DFT code (65 atoms): 240 s on 16 vCPUs (AMD EPYC).", "r²SCAN single points that test a closed shell against spin-polarised states, in our DFT code (217 atoms): 795 s on 32 vCPUs (AMD EPYC).", "r²SCAN and HSE06 single points that test a closed shell against spin-polarised states, in our DFT code, 2 runs (65 atoms): 1,939 to 1,993 s each on 16 vCPUs (AMD EPYC)."]}